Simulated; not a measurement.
{"title": "A matched pair for the selective deposition of Mo: MoCl₅, with aniline as the inhibitor, on W₂N(001) and on SiO₂", "precursor": "MoCl₅ [molybdenum pentachloride]", "inhibitor": "aniline", "series": ["Selective deposition: MoCl₅ [molybdenum pentachloride], after aniline, on two surfaces. The first is each member in turn, and the second is amorphous SiO₂ with 4.1 OH per nm²"], "method": "Plane-wave PAW DFT, on periodic slabs. Learned potentials quenched any glass and proposed the poses and paths, and r²SCAN+rVV10 refined the lowest, so it gives the structures, bond lengths and charges. The other functionals' energies are single points on those structures, with hybrids only where the slab has a gap. A lower pose or path may exist, and only a few sorts of first reaction were searched. On a layer those were up to three sorts at what is left of the surface, and one attack on the inhibitor.", "known_errors": "Such calculations failed our test of whether they predict a measured selectivity. A kinetic rule, which we fixed beforehand, turned their energies into a call of growth on one surface, on the other, or with no selectivity. It was right for 22 of 50 published cases (44%), where always saying “no selectivity” is right for 25. Of the 25 selective cases it got 6 and had 3 backwards, and it called 9 of the other 25 selective. Where all the functionals agreed it was right for 19 of 38. On 24 further cases it got 11, as does that same guess. This tests the slabs, the energies and that rule together, and says nothing of any one energy's accuracy. The simpler comparisons of rates that are given here weren't tested themselves, and neither they nor the methods' agreement should be read as a forecast of whether or where a film grows. Each surface is one small, ideal patch, which is taken to stay as it is. A rate is that of the most reactive site that was found, however scarce, so a face with few such sites can seem as reactive as one with many. Steps, grain boundaries, dirt, later reactions, the precursor's decomposition in the gas and the growth of nuclei are left out, so a ratio of first steps' rates isn't a film's selectivity. This method's transition states missed our check against measurements: r²SCAN+rVV10 put 18 of 19, mostly of small molecules on silicon and metals, lower against the gas than experiments do, and was off by 0.38 eV on average (76% of their mean size, or 3.7 decades in a rate at 250 °C), and rev-vdW-DF2 by 0.30 eV (59%). A second check judged r²SCAN+rVV10's mean errors by pass marks that we fixed beforehand. Its measurements are mostly of small molecules, and its desorptions mostly of weakly bound ones, near 200 K. The 55 free-energy barriers to desorption from metals were 22% off, mostly too high, which passes, but is no better than guessing one value for all (rev-vdW-DF2 was 30% off, mostly too low, and misses). Without Au and Ag r²SCAN+rVV10's error is 32%, which would miss. The 31 on bare oxides and graphite were 18% off, which passes (rev-vdW-DF2 was 29% off, and misses). The 20 prefactors of desorption were 1.5 decades off, mostly too high, which only just passes, but is no better than guessing one value for all. The 16 free-energy barriers to a first reaction on metals were 26% off, mostly too low, which misses (rev-vdW-DF2 was 26% off, mostly too low, and misses). The 14 free-energy barriers to a layer's decomposition on metals were 51% off, mostly too high, which misses, and is no better than guessing one value for all (rev-vdW-DF2 was 50% off, and misses). The worst was four times too high, in a perfect layer that left its fragments no free site, and 3 more layers gave no value. The 10 chances that a precursor reacts at a collision were 4.2 decades off, too high in 8, which misses, and is no better than guessing one value for all (rev-vdW-DF2 was 4.0 decades off, too high in 8, and misses). About half of those references are our estimates from the dose that saturates a face, whereas the calculation is for its best site. The 12 chances that H₂ or CH₄ reacts at a collision with a metal were 1.6 decades off, too high in 12, which passes (rev-vdW-DF2 was 1.0 decades off, too high in 10, and passes). The 43 full layers' densities were 27% off, which misses. On metals the outcome was right for 42 of 43 molecules that react on heating, and 18 of 27 that leave whole, which misses. Another 5 of its slowest cases hadn't ended. No rate was checked for a precursor of Mo, Ru or Hf, on a native oxide, or for any precursor on a layer. The W₂N(001) slab isn't in its lowest form. The values here count from the slab as it was prepared, unless they say otherwise. The SiO₂ slab isn't in its lowest form. The values here count from the slab as it was prepared, unless they say otherwise.", "definitions": "Energies are electronic ones, in eV, with no zero-point term. A binding energy, a top and a reaction energy count from the surface and the molecule apart, and are negative where they lie lower. A reaction's top is its highest saddle, or what stands in for one, and its products may lie higher still. Its barrier is that top above the whole molecule's bound state, as it's given. No barrier was searched between that state and the gas or a path's start, so the desorption barrier is taken as the binding's size. A reaction's values are those of the site where its path was followed, and its product may lie lower at another. A table of the fastest reaction's rates takes each method's own fastest at each temperature. But on a layer each reaction's way in from the gas was followed too, and gives the top where it's the harder step. A star marks what is bound to the surface, and ·H a molecule or ligand that has taken up a hydrogen.", "rates": {"about": "Rates are by transition-state theory, from each named method's energies on r²SCAN+rVV10's structures, with a value for each temperature. The spread is the range of the methods' logarithms. rev-vdW-DF2 and optB88-vdW are close kin, so their agreement shows little. Gases are ideal, with their translation, rigid rotation, symmetry number and spin. Calculated vibrations are r²SCAN+rVV10's harmonic ones, of the whole molecule and of the surface's light atoms that it engages. A small imaginary one counts as real, and any under 50 cm⁻¹ is raised to that. Vibrations from the clean face are r²SCAN+rVV10's harmonic ones for the same sort of state without the inhibitor, so they leave out any entropy that crowding takes. Estimated vibrations come from a rule of ours, which turns a gas's rigid motions into soft vibrations and is fitted to calculated ones, so their prefactors are only typical ones. On 919 calculated states, most of them outside that fit, it misses the free energy's thermal part by 12% on average (about 13-fold in a rate at 280 °C), and by far more with bulky ligands, so it's shifted to match a like calculated state where there is one. Every site is taken to cover 0.2 nm², to match the calculated one, to ignore its neighbours and to trap each molecule that strikes it while it's empty. Desorption follows from that by detailed balance. “At once” marks a constant over kT/h, about 10¹³ s⁻¹, where this theory fails and no spread is given. A reaction's rate is how fast an unreacted site is converted for good, if that were its only reaction. A product can fall back until its by-product leaves, or until a further step uses it up, which is assumed to take a second. Only the time that a site spends unreacted is counted, so a rate can exceed that step's. An H atom that splits off an arriving molecule on a metal is assumed not to return. The rate includes the wait for a molecule, so it can't exceed the collisions, and methods that all reach that limit may still differ on the barrier. Tunnelling, other conformers and a weakly bound molecule's free gliding are left out, so the spread isn't the whole error. These are single steps on an ideal face, and not rates of growth.", "celsius": [250, 400, 550], "pressures_Pa": {"precursor": 10, "inhibitor": 100}}, "surfaces": {"W₂N(001)": {"is": "bare tetragonal W₂N(001), of the β-Mo₂N type", "note": "This ordered crystal is a model of the cubic phase, whose N atoms are disordered.", "work_function_eV": {"r²SCAN+rVV10": 3.89}}, "SiO₂": {"is": "amorphous SiO₂ with 4.1 OH per nm²", "note": "This is one patch of 1.5 nm² of one glass, whose sites differ from each other and from other patches'. It has strained small rings, and hollows about 5 Å deep.", "slab's_band_edges_from_the_vacuum_eV": {"r²SCAN+rVV10": {"highest_filled": -8.15, "lowest_empty": -1.93}, "HSE06-D3(BJ)": {"highest_filled": -9.09, "lowest_empty": -1.75}}}}, "precursor_on_the_clean_surfaces": {"W₂N(001)": {"cell": "1.46 nm², 96 atoms before the gas, 3×3 k-points and 510 eV", "whole_molecule": {"held_by": "4 bonds between its Cl and the face's W", "shortest_distances_Å": {"its Cl to the face's W": 2.41}, "its_most_stretched_bond": "Mo–Cl, by 11%", "bader_charge_of_the_bound_molecule_e": -1.58, "binding_energy_eV": {"r²SCAN+rVV10": -8.21, "rev-vdW-DF2": -7.15, "optB88-vdW": -7.12, "spread": "1.09 eV (13%)"}, "vibrations": "calculated", "desorption": {"log10_prefactor_per_second_at_400_C": 19.4, "log10_rate_constant_per_second": {"r²SCAN+rVV10": [-58.4, -41.0, -30.0], "rev-vdW-DF2": [-48.2, -33.1, -23.6], "optB88-vdW": [-47.9, -32.8, -23.4], "spread": [10.5, 8.2, 6.6]}}}, "fastest_reaction_by_r²SCAN+rVV10_at_400_C": {"equation": "MoCl₅ → MoCl₃* + Cl* + Cl*, in which further bonds part too", "doubts": ["Some of these results are doubtful; see the notes after them."], "sort": "scission of its Mo–Cl bond", "lengths_at_its_top_Å": {"Mo–Cl, parting": 3.08}, "bader_charge_of_the_gas's_atoms_at_its_end_e": -2.05, "reaction_energy_eV": {"r²SCAN+rVV10": -8.47, "rev-vdW-DF2": -7.48, "optB88-vdW": -7.43, "spread": "1.04 eV (12%)"}, "vibrations": "calculated", "log10_prefactor_per_second_at_400_C": 13.0, "notes_on_the_results": {"doubts": ["By r²SCAN+rVV10 at 400 °C its product mostly falls back, so its rate rests on the assumed further step, and would be higher if that is quicker, as when its parts move apart on the metal or one of them desorbs.", "Bonds other than its own changed too, and the energies include that.", "Its reaction energy is that of a lower form of the product, to which no way was calculated."]}}, "other_reactions": [{"equation": "MoCl₅ → MoCl₄* + Cl*", "doubts": ["Some of these results are doubtful; see the notes after them."], "r²SCAN+rVV10": {"reaction_energy_eV": -8.01}, "notes_on_the_results": {"doubts": ["No barrier was found.", "At 400 °C its product mostly falls back.", "Its reaction energy is that of a lower form of the product, to which no way was calculated."]}}]}, "SiO₂": {"cell": "1.45 nm², 101 atoms before the gas, 1×1 k-points and 540 eV", "whole_molecule": {"held_by": "1 bond between its Mo and the face's O and 1 hydrogen bond between its Cl and the face's H", "shortest_distances_Å": {"its Mo to the face's O": 2.28, "its Cl to the face's H": 2.11}, "bader_charge_of_the_bound_molecule_e": -0.04, "binding_energy_eV": {"r²SCAN+rVV10": -1.08, "rev-vdW-DF2": -0.9, "optB88-vdW": -1.18, "HSE06-D3(BJ)": -1.15, "spread": "0.28 eV (26%)"}, "vibrations": "calculated", "desorption": {"log10_prefactor_per_second_at_400_C": 17.6, "log10_rate_constant_per_second": {"r²SCAN+rVV10": [8.3, 10.4, 11.7], "rev-vdW-DF2": [10.0, 11.7, 12.8], "optB88-vdW": [7.4, 9.7, 11.1], "HSE06-D3(BJ)": [7.6, 9.9, 11.3], "spread": [2.6, 2.0, 1.7]}}}, "fastest_reaction_by_r²SCAN+rVV10_at_400_C": {"equation": "O–H* + MoCl₅ → O–MoCl₄* + HCl", "doubts": ["Some of these results are doubtful; see the notes after them."], "sort": "exchange of its Cl with the face's O–H", "lengths_at_its_top_Å": {"O–H, parting": 1.83, "H–Cl, forming": 1.31, "Mo–O, forming": 1.96}, "reaction_energy_with_the_by_product_in_the_gas_eV": {"r²SCAN+rVV10": -0.2, "rev-vdW-DF2": -0.15, "optB88-vdW": -0.4, "HSE06-D3(BJ)": -0.35, "spread": "0.25 eV (125%)"}, "the_same_with_the_product_settled_to_a_lower_form_which_the_rates_do_not_use_eV": {"r²SCAN+rVV10": -0.67, "rev-vdW-DF2": -0.5, "optB88-vdW": -0.65, "HSE06-D3(BJ)": -0.72, "spread": "0.22 eV (33%)"}, "desorption_barrier_of_the_by_product_eV": {"r²SCAN+rVV10": 0.34, "rev-vdW-DF2": 0.31, "optB88-vdW": 0.4, "HSE06-D3(BJ)": 0.37, "spread": "0.09 eV (26%)"}, "vibrations": "calculated", "log10_prefactor_per_second_at_400_C": 13.3, "notes_on_the_results": {"doubts": ["Another proposed path, which might be lower, came to nothing in DFT."]}}, "other_reactions": [{"equation": "MoCl₅ → MoCl₄* + Cl*", "no_result": "DFT followed it, but its top, its product or its rate was unsound, so its values are left out. As calculated it wasn't clearly faster than those that are given, though it might be."}]}}, "inhibitor_on_the_clean_surfaces": {"W₂N(001)": {"cell": "1.46 nm², 96 atoms before the gas, 3×3 k-points and 510 eV", "whole_molecule": {"held_by": "5 bonds between its C and the face's W", "shortest_distances_Å": {"its C to the face's W": 2.22}, "its_most_stretched_bond": "C–C, by 9%", "bader_charge_of_the_bound_molecule_e": -0.98, "binding_energy_eV": {"r²SCAN+rVV10": -3.53, "rev-vdW-DF2": -3.05, "optB88-vdW": -2.98, "spread": "0.55 eV (16%)"}, "vibrations": "calculated", "desorption": {"log10_prefactor_per_second_at_400_C": 18.8, "log10_rate_constant_per_second": {"r²SCAN+rVV10": [-14.8, -7.3, -2.6], "rev-vdW-DF2": [-10.3, -3.7, 0.3], "optB88-vdW": [-9.5, -3.2, 0.8], "spread": [5.3, 4.1, 3.4]}}}, "fastest_reaction_by_r²SCAN+rVV10_at_400_C": {"equation": "aniline → C₆H₆N* + H*, by C–H scission, on the face's metal atoms", "doubts": ["Some of these results are doubtful; see the notes after them."], "sort": "scission of one of its C–H bonds on the face's metal atoms", "lengths_at_its_top_Å": {"C–H, parting": 1.54}, "bader_charge_of_the_gas's_atoms_at_its_end_e": -1.52, "reaction_energy_eV": {"r²SCAN+rVV10": -3.86, "rev-vdW-DF2": -3.28, "optB88-vdW": -3.18, "spread": "0.68 eV (18%)"}, "vibrations": "calculated", "log10_prefactor_per_second_at_400_C": 12.4, "notes_on_the_results": {"doubts": ["By r²SCAN+rVV10 at 400 °C its H could return within a second, so its rate holds only if that H is carried off.", "Its reaction energy is that of a lower form of the product, to which no way was calculated."]}}, "other_reactions": [{"equation": "aniline → NHPh* + H*, by N–H scission, on the face's metal atoms", "r²SCAN+rVV10": {"reaction_energy_eV": -4.02}}]}, "SiO₂": {"cell": "1.45 nm², 101 atoms before the gas, 1×1 k-points and 540 eV", "whole_molecule": {"held_by": "1 hydrogen bond between its N and the face's H", "shortest_distances_Å": {"its N to the face's H": 1.73}, "bader_charge_of_the_bound_molecule_e": 0.11, "binding_energy_eV": {"r²SCAN+rVV10": -1.13, "rev-vdW-DF2": -1.03, "optB88-vdW": -1.3, "HSE06-D3(BJ)": -1.16, "ωB97M-V": -1.17, "spread": "0.27 eV (24%)"}, "vibrations": "calculated", "desorption": {"log10_prefactor_per_second_at_400_C": 17.1, "log10_rate_constant_per_second": {"r²SCAN+rVV10": [7.5, 9.6, 11.0], "rev-vdW-DF2": [8.5, 10.4, 11.6], "optB88-vdW": [5.8, 8.4, 9.9], "HSE06-D3(BJ)": [7.2, 9.4, 10.8], "ωB97M-V": [7.1, 9.4, 10.8], "spread": [2.7, 2.0, 1.7]}}}, "fastest_reaction_by_r²SCAN+rVV10_at_400_C": {"equation": "OH* + aniline → NHPh* + H₂O", "doubts": ["Some of these results are doubtful; see the notes after them."], "sort": "condensation of its N–H with the face's O–H group", "lengths_at_its_top_Å": {"N–H, parting": 1.34, "O–H, parting": 1.34, "Si–N, forming": 1.85, "H–O, forming": 1.18}, "desorption_barrier_of_the_by_product_eV": {"r²SCAN+rVV10": 0.5, "rev-vdW-DF2": 0.38, "optB88-vdW": 0.46, "HSE06-D3(BJ)": 0.39, "ωB97M-V": 0.47, "spread": "0.12 eV (24%)"}, "vibrations": "calculated", "log10_prefactor_per_second_at_400_C": 11.8, "notes_on_the_results": {"doubts": ["An approximate top stands in for its transition state, so its rate is rough.", "Its top is a saddle that a separate search of ours found, and wasn't converged again here."]}}, "other_reactions": [{"equation": "aniline → NHPh* + H*, by N–H scission, opening one of the face's Si–O bonds", "r²SCAN+rVV10": {"reaction_energy_eV": -0.46}, "notes_on_the_results": {"doubts": ["At 400 °C its product mostly falls back."]}}]}}, "inhibitor_layers": {"W₂N(001)": {"form": "a layer of C₆H₆N from aniline, held by N–W and C–W bonds (aniline → C₆H₆N* + ½ H₂)", "molecules_in_the_cell": 4, "molecules_per_nm2": 2.7, "height_Å": 3.0, "bonds_to_the_face": {"N–W": {"for_each_molecule": 1.2, "mean_Å": 2.16}, "C–W": {"for_each_molecule": 5.5, "mean_Å": 2.38}}, "share_of_the_face_hidden_from_above": 0.94, "widest_opening_from_above_Å": 1.5, "widest_opening_with_one_missing_Å": 4.9}, "SiO₂": {"form": "a layer of C₆H₆N from aniline, held by N–Si bonds, in place of some of the face's OH (aniline + OH* → C₆H₆N* + H₂O)", "molecules_in_the_cell": 5, "molecules_per_nm2": 3.4, "height_Å": 3.9, "bonds_to_the_face": {"N–Si": {"mean_Å": 1.7}}, "hydrogen_bonds": {"the face's O–H to its N": {"for_each_molecule": 0.2, "mean_Å": 1.78}, "its N–H to the face's O": {"for_each_molecule": 0.2, "mean_Å": 2.17}}, "share_of_the_face_hidden_from_above": 0.81, "widest_opening_from_above_Å": 3.2, "widest_opening_with_one_missing_Å": 4.3, "notes_on_the_results": {"doubts": ["By r²SCAN+rVV10 this form wouldn't be taken up in 100 s at 100 Pa and then stay for a second, between 100 and 300 °C, so the layer may not form.", "At 200 °C, with the inhibitor at 100 Pa and what it gives off at 0.1 Pa, this layer's free energy is about 0.4 eV a cell above that of a layer of 1 molecule, by r²SCAN+rVV10 and a lone molecule's thermal terms. So it would fill only with more of the inhibitor, or less of that gas."]}}}, "precursor_on_a_full_layer": {"W₂N(001)": {"cell": "1.46 nm², with 148 atoms in the slab and its layer, 2×2 k-points and a cutoff of 510 eV", "doubts": ["Some of these results are doubtful; see the notes after them."], "whole_molecule": {"held_by": "the charge that it has traded with the surface, with no bond or hydrogen bond, going by distances", "shortest_distances_Å": {"its Cl to an inhibitor's H": 2.52}, "height_of_its_Mo_above_the_undisturbed_layer's_highest_heavy_atom_Å": 2.0, "bader_charge_of_the_bound_molecule_e": -0.82, "binding_energy_eV": {"r²SCAN+rVV10": -1.87, "rev-vdW-DF2": -1.44, "optB88-vdW": -1.7, "spread": "0.43 eV (23%)"}, "vibrations": "estimated", "desorption": {"log10_prefactor_per_second_at_400_C": 16.8, "log10_rate_constant_per_second": {"r²SCAN+rVV10": [0.2, 4.0, 6.3], "rev-vdW-DF2": [4.3, 7.1, 8.9], "optB88-vdW": [1.8, 5.2, 7.3], "spread": [4.1, 3.1, 2.6]}}}, "fastest_reaction_by_r²SCAN+rVV10_at_400_C": {"equation": "[C₆H₅N]H* + MoCl₅ → [C₆H₅N]MoCl₄* + HCl, where the inhibitor's group is in square brackets", "doubts": ["Some of these results are doubtful; see the notes after them."], "sort": "an attack at the inhibitor's own N–H", "lengths_at_its_top_Å": {"N–H, parting": 1.43, "H–Cl, forming": 1.46, "Mo–N, forming": 1.86}, "reaction_energy_with_the_by_product_in_the_gas_eV": {"r²SCAN+rVV10": -0.98, "rev-vdW-DF2": -0.94, "optB88-vdW": -1.11, "spread": "0.17 eV (17%)"}, "desorption_barrier_of_the_by_product_eV": {"r²SCAN+rVV10": 0.75, "rev-vdW-DF2": 0.6, "optB88-vdW": 0.67, "spread": "0.15 eV (20%)"}, "vibrations": "estimated", "log10_prefactor_per_second_at_400_C": 10.5, "notes_on_the_results": {"doubts": ["Other bonds changed too, or an inhibitor was pushed up, and the energies include that."]}}, "notes_on_the_results": {"doubts": ["The bound precursor is partly or wholly an ion, with no bond to the face or the layer. Such ions repel, so this binding holds only for about one to a cell, and doesn't show that they would fill the sites. No hybrid checked that transfer of charge, which semilocal functionals tend to overstate."]}}, "SiO₂": "It wasn't calculated, since this layer isn't shown to stay at any of these temperatures, by any of the methods."}, "precursor_on_a_layer_with_one_molecule_missing": {"W₂N(001)": {"cell": "1.46 nm², with 135 atoms in the slab and its layer, 2×2 k-points and a cutoff of 510 eV", "doubts": ["Some of these results are doubtful; see the notes after them."], "not_searched": ["No further reaction was searched, since in the learned potential the precursor reacts freely with the face itself."], "whole_molecule": {"held_by": "bonding of its Cl to the face's W and hydrogen bonding of its Cl to an inhibitor's H", "shortest_distances_Å": {"its Cl to the face's W": 2.41}, "height_of_its_Mo_above_the_undisturbed_layer's_highest_heavy_atom_Å": -0.9, "bader_charge_of_the_bound_molecule_e": -1.71, "binding_energy_eV": {"r²SCAN+rVV10": -6.0, "rev-vdW-DF2": -5.33, "optB88-vdW": -5.34, "spread": "0.67 eV (11%)"}, "vibrations": "estimated", "desorption": {"log10_prefactor_per_second_at_400_C": 19.6, "log10_rate_constant_per_second": {"r²SCAN+rVV10": [-37.4, -24.7, -16.6], "rev-vdW-DF2": [-31.0, -19.7, -12.6], "optB88-vdW": [-31.1, -19.8, -12.6], "spread": [6.4, 5.0, 4.0]}}}, "other_reactions": [{"equation": "MoCl₅ → its products* (Mo–Cl parted)", "doubts": ["Some of these results are doubtful; see the notes after them."], "r²SCAN+rVV10": {"reaction_energy_eV": -4.68}, "notes_on_the_results": {"doubts": ["No barrier was found.", "At 400 °C its product mostly falls back.", "That nothing hinders its way from the gas is the learned potential's finding alone."]}}], "notes_on_the_results": {"doubts": ["The search moved inhibitors by up to 1.7 Å across the face, and the energies include that. No barrier to those moves was calculated, so the layer may block more than this shows.", "Other bonds changed too, or an inhibitor was pushed up, and the energies include that."]}}, "SiO₂": "It wasn't calculated, since this layer isn't shown to stay at any of these temperatures, by any of the methods."}, "comparison": {"about": "These are calculated steps on ideal slabs, and no forecast of whether or where a film grows, even where the methods agree. A rule that we built on such steps called 22 of 50 published cases of selective deposition rightly (44%), where always saying “no selectivity” gets 25. What follows comes from the same states as the rates above. The precursor's uptake is how often an empty site gains it for at least a second. Where the bound molecule stays that long, every collision is assumed to count, less any that a calculated saddle before that state turns back. Otherwise it's the collisions times the chance of its likeliest reaction that leaves its central atom there. It has a range where a product can fall back or carry that atom off, or where the whole molecule, if it ignored its neighbours, would fill most sites but leaves within a second, as the further step that uses that state up takes a second or no time. Where r²SCAN+rVV10 has a by-product leave within that second, its calculated exit is the further step, and gives no range. By our own criterion the inhibitor stays where a lone molecule takes the layer's form within 100 s at 100 Pa, and then can't return to the gas within a second. A form that loses an H to a metal, or an acidic one to a bare metallic nitride's N or a metal's adsorbed O (whose hop to the metal is assumed), stays instead unless it's over 0.2 eV uphill in free energy, with that H adsorbed or gone as H₂ at 0.1 Pa, and always where we lack the H's energy. The layer is then taken to be complete, unless heat removes one of its molecules, or takes one over the top of a scission on a metal (other than a β hydrogen's), within a second, which may only thin it, and the precursor then has no rate. Nor has it where a form that wouldn't last crosses such a top, or loses one of two fragments other than H, sooner than it returns to the gas. Otherwise, where no form stays the surface is taken to be clean, though a few molecules may still break there, and where only another form does, whose layer wasn't calculated, the precursor has no rate. A layer is full by our own cut-off on what a further molecule gains, and a missing molecule's site is as it was before the inhibitor came. Further bonds, cross-links and reactions of a molecule's leftover ligands are left out, and only a few sorts of loss were searched. A form that has given off a by-product is assumed not to return, though on a hydroxylated oxide it might, by taking a neighbouring OH's proton.", "the_inhibitor's_fate": {"W₂N(001)": {"note": "These leave out its decomposition, which has no calculated rate.", "r²SCAN+rVV10": ["stays unless it decomposes", "stays unless it decomposes", "stays unless it decomposes"], "rev-vdW-DF2": ["stays unless it decomposes", "stays unless it decomposes", "stays unless it decomposes"], "optB88-vdW": ["stays unless it decomposes", "stays unless it decomposes", "stays unless it decomposes"]}, "SiO₂": {"r²SCAN+rVV10": ["reacts too slowly to stay", "reacts too slowly to stay", "reacts too slowly to stay"], "rev-vdW-DF2": ["reacts too slowly to stay", "reacts too slowly to stay", "reacts too slowly to stay"], "optB88-vdW": ["reacts too slowly to stay", "reacts too slowly to stay", "reacts too slowly to stay"], "HSE06-D3(BJ)": ["reacts too slowly to stay", "reacts too slowly to stay", "reacts too slowly to stay"], "ωB97M-V": ["reacts too slowly to stay", "reacts too slowly to stay", "reacts too slowly to stay"]}}, "log10_of_the_precursor's_uptake_on_W₂N(001)_over_that_on_SiO₂": {"without the inhibitor": {"r²SCAN+rVV10": [1.0, 1.8, 2.2], "rev-vdW-DF2": [2.0, 2.5, 2.8], "optB88-vdW": [0.0, 0.4, 1.0], "spread": [2.0, 2.1, 1.8]}}, "at_400_C": {"the inhibitor": "By r²SCAN+rVV10, on W₂N(001) the inhibitor stays unless it decomposes, and on SiO₂ it reacts too slowly to stay. On W₂N(001) the layer's form comes from scission of its N–H bond on the face's metal atoms, but a lone molecule mostly reacts by scission of one of its C–H bonds on the face's metal atoms, from which no way to that form was calculated. On W₂N(001) no rate is given for the layer's loss by heat or H₂. On SiO₂ the inhibitor would react in about 10^3.9 s, so a longer dose or a slightly lower barrier would leave some of it. On SiO₂ the inhibitor's own barrier is rough, as its top is no saddle.", "without the inhibitor": "By r²SCAN+rVV10, on W₂N(001) the precursor binds by 8.2 eV and stays, and is assumed to be taken up at every collision, which is an upper limit, as any barrier on its way in is left out. On SiO₂ the precursor is taken up by reacting (O–H* + MoCl₅ → O–MoCl₄* + HCl), at about 10^2 s⁻¹. On SiO₂ that reaction may have an easier way than the one that is given, so the rate may be too low. Its calculated uptake is at least tenfold faster on W₂N(001) by r²SCAN+rVV10 and rev-vdW-DF2, but within tenfold on the two by optB88-vdW. It's over 1 s⁻¹ on both by all 3 methods."}}, "run_times": {"about": "Measured hours of all the calculations that this pair draws on, most of which other records share. A card is a GPU.", "programs": ["dft", "dft", "PET-MAD-S 1.6.0", "simple-dftd3 1.7"], "r²SCAN+rVV10": {"core_hours": 2793.55}, "rev-vdW-DF2": {"core_hours": 122.98}, "optB88-vdW": {"core_hours": 112.76}, "HSE06-D3(BJ)": {"core_hours": 4.04, "card_hours": 0.14}, "ωB97M-V": {"core_hours": 6.77, "card_hours": 0.16}, "searches, and other runs": {"core_hours": 359.74, "card_hours": 0.18}}}